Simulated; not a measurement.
{"formula": "MnAl2WO8", "space_group": "Cmmm", "property": "band gap", "method": {"name": "HSE06, without phonons or spin–orbit coupling, but for the values that name the coupling", "program": "dft", "known_error": "In our tests on 44 magnetic insulators of 3d metals, HSE06 missed the measured gap, mostly an edge of absorption, by 0.7 eV on average, and was usually too wide."}, "notes": ["Whether the gap is direct is judged in the zone of the magnetic cell, which is twice as large as the crystal's primitive cell and folds its bands.", "That is with the moments along c, and is only an estimate, since a magnet's band edges may be other states in the two methods.", "The remaining notes are on the crystal's structure and ground state.", "r²SCAN+U can choose the wrong magnetic order, or give one to a crystal that really has none."], "values": {"band_gap_eV": 2.32, "gap_type": "direct", "least_direct_gap_eV": 2.32, "band_gap_with_spin_orbit_eV": 2.32, "sizes_of_the_largest_moments_within_atomic_spheres_μB": {"Mn": 2.6}}, "structure": {"cell": {"a": 6.216, "b": 6.459, "c": 5.751}, "sites": [["Mn", "2a", 0, 0, 0], ["Al", "4l", 0, 0.5, 0.2413], ["W", "2d", 0, 0, 0.5], ["O", "4g", 0.3021, 0, 0], ["O", "4h", 0.3081, 0, 0.5], ["O", "8n", 0, 0.1958, 0.2522]], "relaxed_in": "r²SCAN+U (U = 1.7 eV on Mn and 3 eV on W)", "starting_structure": "a calculated one from the Alexandria database"}, "ground_state": {"method": "r²SCAN+U", "program": "dft", "energy_above_hull_meV_per_atom": 35, "band_gap_eV": 1.44, "band_gap_with_spin_orbit_eV": 1.44, "magnetic_order": "antiferromagnetic"}, "notes_on_the_results": {"notes": ["Spin–orbit coupling doesn't change the gap in r²SCAN+U on this structure, and so is taken not to change HSE06's."]}, "run_times": {"this_property": ["HSE06 single point with band energies (24 atoms, 36 k-points, bands at 6 k-points, spin-polarised): 80 s on 16 vCPUs (AMD EPYC)."]}}